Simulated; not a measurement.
{"material": "amorphous Hf₇₉Ta₂₁ oxide", "nominal_atomic_percent": {"Hf": 25.44, "O": 67.79, "Ta": 6.76}, "how_its_cells_were_made": "The learned potential PET-MAD-S 1.6 cooled 6 melts of about 99 atoms (starting temperature 4300 to 4500 K) at 94 to 290 K/ps, with its pressure corrected to DFT's, to 45% of their starting temperature, and then to 300 K in a few ps. VASP, in r²SCAN+rVV10 without spin, then relaxed each glass's atoms and volume at 0 K. Springs kept the hot anions from pairing. So fast a quench leaves more disorder than a real glass has, and the composition may really crystallise or unmix.", "cell": "Number 2 of 6. One cell's values scatter about the glass's.", "atoms_in_the_cell": {"Hf": 25, "O": 70, "Ta": 8}, "structure": {"method": "A learned potential's quench, last relaxed in r²SCAN+rVV10 by our DFT code.", "cubic_cell_side_angstrom": 10.892, "positions_angstrom": {"Hf": [[2.63, 7.73, 7.95], [0.05, 2.53, 4.34], [10.4, 10.41, 4.19], [1.81, 4.77, 5.84], [1.11, 7.07, 10.85], [4.33, 5.26, 3.56], [5.96, 6.89, 8.59], [3.57, 0.89, 9.82], [2.28, 7.92, 3.45], [9.37, 0.61, 7.04], [5.65, 0.68, 7.12], [8.16, 2.69, 9.26], [0.86, 10.3, 8.66], [4.29, 7.05, 0.45], [7.08, 10.35, 4.32], [2.26, 10.46, 5.67], [5.21, 8.02, 5.32], [2.13, 3.38, 0.92], [4.59, 10.64, 2.32], [6.14, 9.74, 10.4], [5.47, 4.02, 0.49], [8.49, 0.84, 1.69], [7.94, 3.94, 3.01], [4.5, 3.75, 8.47], [9.47, 8.92, 10.49]], "O": [[5.64, 3.11, 6.54], [3.86, 0.87, 5.8], [7.01, 7.12, 6.68], [9.47, 7.21, 7.46], [4.37, 7.29, 3.43], [0.9, 8.31, 9.03], [2.6, 9.85, 2.31], [4.98, 8.16, 9.86], [6.97, 8.28, 4.01], [0.41, 7.15, 2.96], [1.2, 5.28, 1.01], [5.53, 5.88, 5.13], [9.6, 4.86, 2.24], [3.47, 3.78, 4.94], [1.78, 1.3, 8.71], [2.39, 10.12, 10.26], [6.33, 1.21, 5.1], [4.52, 7.71, 7.26], [1.16, 3.47, 10.08], [10.03, 2.07, 8.22], [0.4, 10.77, 6.68], [8.73, 10.14, 3.13], [7.6, 6.23, 9.45], [2.16, 1.32, 0.77], [2.56, 9.74, 7.55], [3.84, 2.95, 10.46], [0.11, 4.63, 4.66], [2.78, 6.75, 9.77], [4.92, 0.27, 0.38], [6.64, 0.42, 2.48], [2.35, 5.8, 3.95], [0.95, 9.15, 4.51], [6.34, 9.69, 6.31], [8.03, 3.92, 5.04], [10.07, 6.86, 10.15], [6.96, 3.24, 1.45], [9.2, 2.31, 2.94], [8.51, 1.65, 10.8], [6.26, 3.26, 9.61], [1.15, 0.86, 4.35], [4.31, 1.81, 8.17], [0.93, 2.87, 6.2], [8.3, 7.8, 1.12], [1.11, 3.3, 2.69], [2.61, 7.46, 1.39], [0.27, 8.7, 0.82], [5.76, 3.67, 3.74], [7.31, 8.72, 8.88], [9.51, 9.83, 8.37], [1.89, 6.55, 6.64], [3.78, 4.34, 1.74], [5.42, 5.26, 7.6], [7.53, 1.2, 7.77], [8.0, 10.13, 0.23], [4.93, 5.49, 10.04], [9.56, 1.22, 5.17], [10.73, 10.67, 10.43], [5.53, 8.68, 1.34], [3.23, 8.72, 5.19], [5.69, 5.98, 1.54], [0.0, 4.78, 7.91], [7.56, 5.91, 3.19], [9.28, 4.16, 9.97], [8.06, 4.49, 7.59], [5.19, 10.59, 8.85], [5.11, 9.84, 4.02], [2.61, 4.02, 7.73], [10.71, 0.23, 2.15], [4.06, 1.53, 3.08], [8.85, 9.74, 5.74]], "Ta": [[4.73, 2.29, 4.63], [8.25, 8.52, 7.18], [6.98, 7.39, 2.31], [1.23, 10.54, 0.99], [0.36, 5.31, 2.81], [0.88, 3.09, 8.29], [6.76, 4.66, 6.18], [9.29, 5.62, 8.83]]}}, "density": {"method": "The volume that VASP's r²SCAN+rVV10 gave after the learned potential's quench.", "known_error": "It was 4% from the measured density (root mean square) in 45 oxide glasses and dense films.", "g_per_cm3": 9.03}, "thermal_conductivity": {"method": "Calculated by the harmonic theory of Allen and Feldman, in r²SCAN+rVV10 without spin, by our plane-wave PAW DFT code. That relaxed the cell's atoms again at its volume, to 0.003 eV/Å, and found its force constants by perturbation theory, at 500 eV and Γ. They were interpolated to 4×4×4 wavevectors, with the long-ranged forces of the Born charges. A mode's diffusivity sums its couplings to the others by the heat flux, and we gave that sum's delta function a Gaussian's standard deviation of 1.1 meV, which is four spacings of the lower half of the modes. The modes have Bose–Einstein statistics, and the structure is frozen at every temperature. Anharmonicity, the long free paths of sound waves, any electrons' heat and a film's interfaces are left out.", "known_error": "It usually reads low, and it failed its check on films. For about 55 bulk oxide glasses at room temperature, it gave a median 0.8 of the measured value, and 0.65 to 1.1 for eight in ten. About a quarter of those were measured as diffusivities, which we multiplied by our own heat capacities. For 19 oxide and nitride films the median was 0.8 too, but that range was 0.5 to 1.6, and it predicted the changes between one laboratory's films no better than assuming none. In–Zn and In–Ga–Zn oxides read 0.45 to 0.75, and no oxide of Hf or Zr could be checked. Other temperatures are nearly unchecked, and the cold values can be much lower still, as Si₃N₄'s was at 100 K.", "at_300_k_w_per_m_k": 0.818, "along_x_y_and_z_at_300_k_w_per_m_k": [0.785, 0.828, 0.841], "by_temperature_w_per_m_k": {"100 K": 0.404, "150 K": 0.554, "200 K": 0.67, "250 K": 0.756, "300 K": 0.818, "400 K": 0.898, "500 K": 0.943, "600 K": 0.97}}, "dielectric_response": {"method": "Perturbation theory in r²SCAN+rVV10 by our DFT code, on a shifted 2×2×2 mesh, with the ions' part from the harmonic modes at Γ. One soft mode can dominate that part in a cell.", "known_error": "These weren't themselves checked against measurements. In 356 oxide cells both constants were a median 2% above those of a method in VASP, whose static constant erred by about 25% against measured oxides. That one was 1.6 to 1.8 times too high for five of nine films with much La or Zr, and only 0.4 to 0.6 of the four highest measured constants, those of Nb₂O₅, SrTa₂O₆, LaLuO₃ and a bismuth borate.", "electronic_dielectric_constant": 4.41, "static_dielectric_constant": 22.0, "mean_born_charges_e": {"Hf": 5.09, "O": -2.51, "Ta": 6.05}}, "notes_on_the_results": {"remarks": ["1 of the 6 melts showed Bragg peaks at first, and ended amorphous only when cooled again, faster."]}, "run_times": ["r²SCAN+rVV10 relaxation, perturbation theory with a field and Allen–Feldman sums in our DFT code (103 atoms): 902 s on 16 vCPUs (AMD EPYC)."]}